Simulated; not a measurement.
{"series": "Responses to fields and strains: ZrO2 with n Ni on cation sites and n anion vacancies, in a cell of 32 formula units, stress-free", "what_changes": "the number n", "about": "These values are gathered from the members' own records, and the series may have further members that aren't given here. A pair of members is compared in the methods that have both. The methods disagree on it if two put it in opposite orders, each by more than any stated margin, and it's otherwise too close to tell if one is within that margin. Signs are counted likewise. A percentage is null where the mean size is within the margin. Agreement between methods doesn't show that they're right.", "quantities": [{"quantity": "the polar phase's mean static permittivity", "methods_and_checks": ["DFT, for one domain at 0 K, from structures that the learned potential PET-MAD proposed. Each functional has its own relaxations. Against measurements, the static permittivity of stress-free cells in r²SCAN+rVV10 had errors of −31 to +145% (8 values) in HfO2 and its alloys and −11 to +27% (6 values) in ZrO2 and its alloys."], "members": [{"member": "n = 0 (Zr32O64)", "r²SCAN+rVV10": 25.0, "r²SCAN": 25.8, "PBEsol": 26.4, "LDA": 24.5, "HSE06": 24.8}, {"member": "n = 1 (Zr31NiO63)", "r²SCAN+rVV10": 24.5, "r²SCAN": 25.3, "PBEsol": 25.8, "LDA": 24.2, "HSE06": 24.4}, {"member": "n = 2 (Zr30Ni2O62)", "note": "Its own record lists a doubt. In LDA the polar phase's gap is under 0.6 eV, where a functional's error in the gap can weigh heavily on the responses.", "r²SCAN+rVV10": 26.8, "r²SCAN": 26.9, "PBEsol": 27.2, "LDA": 27.6, "HSE06": 25.7}, {"member": "n = 3 (Zr29Ni3O61)", "r²SCAN+rVV10": 29.9, "r²SCAN": 29.3, "PBEsol": 30.5, "HSE06": 27.2}], "agreement": {"margin": 0.3, "all methods": {"on_each_member's_sign": {"agree": 4, "disagree": 0}, "on_each_pair's_order": {"agree": 5, "disagree": 0, "too_close_to_tell": 1}}, "r²SCAN against r²SCAN+rVV10": {"on_each_member's_sign": {"agree": 4, "disagree": 0}, "on_each_pair's_order": {"agree": 6, "disagree": 0}, "mean_difference": 0.275, "mean_absolute_difference_as_percent_of_the_mean_size": 2.2, "mean_absolute_difference_in_changes_between_members_as_percent_of_their_mean_size": 27.2}, "PBEsol against r²SCAN+rVV10": {"on_each_member's_sign": {"agree": 4, "disagree": 0}, "on_each_pair's_order": {"agree": 6, "disagree": 0}, "mean_difference": 0.925, "mean_absolute_difference_as_percent_of_the_mean_size": 3.5, "mean_absolute_difference_in_changes_between_members_as_percent_of_their_mean_size": 20.6}, "HSE06 against r²SCAN+rVV10": {"on_each_member's_sign": {"agree": 4, "disagree": 0}, "on_each_pair's_order": {"agree": 6, "disagree": 0}, "mean_difference": -1.03, "mean_absolute_difference_as_percent_of_the_mean_size": 3.9, "mean_absolute_difference_in_changes_between_members_as_percent_of_their_mean_size": 48.3}, "LDA against r²SCAN+rVV10": {"on_each_member's_sign": {"agree": 3, "disagree": 0}, "on_each_pair's_order": {"agree": 2, "disagree": 0, "too_close_to_tell": 1}, "mean_difference": 0.0, "mean_absolute_difference_as_percent_of_the_mean_size": 2.1, "mean_absolute_difference_in_changes_between_members_as_percent_of_their_mean_size": 56.5}}}, {"quantity": "the polar phase's e33, in C/m²", "methods_and_checks": ["DFT, for one domain at 0 K, from structures that the learned potential PET-MAD proposed. Each functional has its own relaxations. Signs are for an axis along the polarisation, as counted from the fluorite structure. This quantity wasn't checked against measurements in HfO2 or ZrO2."], "members": [{"member": "n = 0 (Zr32O64)", "r²SCAN+rVV10": -1.66, "r²SCAN": -1.48, "PBEsol": -1.56, "LDA": -1.78, "HSE06": -1.41}, {"member": "n = 1 (Zr31NiO63)", "r²SCAN+rVV10": -1.47, "r²SCAN": -1.3, "PBEsol": -1.36, "LDA": -1.57, "HSE06": -1.23}, {"member": "n = 2 (Zr30Ni2O62)", "note": "Its own record lists a doubt. In LDA the polar phase's gap is under 0.6 eV, where a functional's error in the gap can weigh heavily on the responses.", "r²SCAN": -0.78, "PBEsol": -0.91, "LDA": -0.77, "HSE06": -0.76}, {"member": "n = 3 (Zr29Ni3O61)", "PBEsol": -0.54}]}, {"quantity": "the polar phase's d33 with its plane clamped, in pm/V", "methods_and_checks": ["DFT, for one domain at 0 K, from structures that the learned potential PET-MAD proposed. Each functional has its own relaxations. Signs are for an axis along the polarisation, as counted from the fluorite structure. This quantity wasn't checked against measurements in HfO2 or ZrO2."], "members": [{"member": "n = 0 (Zr32O64)", "r²SCAN+rVV10": -4.43, "r²SCAN": -3.9, "PBEsol": -4.29, "LDA": -4.76, "HSE06": -3.56}, {"member": "n = 1 (Zr31NiO63)", "r²SCAN+rVV10": -3.98, "r²SCAN": -3.49, "PBEsol": -3.81, "LDA": -4.26, "HSE06": -3.16}, {"member": "n = 2 (Zr30Ni2O62)", "note": "Its own record lists a doubt. In LDA the polar phase's gap is under 0.6 eV, where a functional's error in the gap can weigh heavily on the responses.", "r²SCAN": -2.04, "PBEsol": -2.49, "LDA": -1.74, "HSE06": -1.95}, {"member": "n = 3 (Zr29Ni3O61)", "r²SCAN": -1.71, "PBEsol": -0.99}]}, {"quantity": "the tetragonal phase's mean static permittivity", "methods_and_checks": ["DFT, for one domain at 0 K, from structures that the learned potential PET-MAD proposed. Each functional has its own relaxations. Against measurements, the static permittivity of stress-free cells in r²SCAN+rVV10 had errors of −31 to +145% (8 values) in HfO2 and its alloys and −11 to +27% (6 values) in ZrO2 and its alloys."], "members": [{"member": "n = 0 (Zr32O64)", "r²SCAN+rVV10": 48.7, "r²SCAN": 56.8, "PBEsol": 51.5, "LDA": 40.2, "HSE06": 52.3}, {"member": "n = 1 (Zr31NiO63)", "r²SCAN+rVV10": 46.2, "r²SCAN": 52.8, "PBEsol": 51.0, "LDA": 38.5, "HSE06": 49.5}, {"member": "n = 2 (Zr30Ni2O62)", "note": "In HSE06 the tetragonal cell has distorted with the cell's own period, and only 53% of the Hf and Zr that could have eight bonds keep them. That can halve its permittivity. The other methods are in a less distorted form.", "r²SCAN+rVV10": 38.2, "r²SCAN": 40.3, "PBEsol": 41.0, "LDA": 36.3, "HSE06": 33.4}, {"member": "n = 3 (Zr29Ni3O61)", "note": "In r²SCAN and HSE06 the tetragonal cell has distorted with the cell's own period, and only 66 to 72% of the Hf and Zr that could have eight bonds keep them. That can halve its permittivity. The other methods are in a less distorted form. In LDA the tetragonal phase's gap is under 0.6 eV, where a functional's error in the gap can weigh heavily on the responses.", "r²SCAN+rVV10": 33.4, "r²SCAN": 35.9, "PBEsol": 36.3, "LDA": 32.0, "HSE06": 35.0}], "agreement": {"margin": 0.4, "all methods": {"on_each_member's_sign": {"agree": 4, "disagree": 0}, "on_each_pair's_order": {"agree": 5, "disagree": 1}}, "r²SCAN against r²SCAN+rVV10": {"on_each_member's_sign": {"agree": 4, "disagree": 0}, "on_each_pair's_order": {"agree": 6, "disagree": 0}, "mean_difference": 4.82, "mean_absolute_difference_as_percent_of_the_mean_size": 11.6, "mean_absolute_difference_in_changes_between_members_as_percent_of_their_mean_size": 41.0}, "PBEsol against r²SCAN+rVV10": {"on_each_member's_sign": {"agree": 4, "disagree": 0}, "on_each_pair's_order": {"agree": 6, "disagree": 0}, "mean_difference": 3.32, "mean_absolute_difference_as_percent_of_the_mean_size": 8.0, "mean_absolute_difference_in_changes_between_members_as_percent_of_their_mean_size": 11.3}, "LDA against r²SCAN+rVV10": {"on_each_member's_sign": {"agree": 4, "disagree": 0}, "on_each_pair's_order": {"agree": 6, "disagree": 0}, "mean_difference": -4.88, "mean_absolute_difference_as_percent_of_the_mean_size": 11.7, "mean_absolute_difference_in_changes_between_members_as_percent_of_their_mean_size": 50.3}, "HSE06 against r²SCAN+rVV10": {"on_each_member's_sign": {"agree": 4, "disagree": 0}, "on_each_pair's_order": {"agree": 5, "disagree": 1}, "mean_difference": 0.925, "mean_absolute_difference_as_percent_of_the_mean_size": 8.0, "mean_absolute_difference_in_changes_between_members_as_percent_of_their_mean_size": 49.9}}}, {"quantity": "the monoclinic phase's mean static permittivity", "methods_and_checks": ["DFT, for one domain at 0 K, from structures that the learned potential PET-MAD proposed. Each functional has its own relaxations. Against measurements, the static permittivity of stress-free cells in r²SCAN+rVV10 had errors of −31 to +145% (8 values) in HfO2 and its alloys and −11 to +27% (6 values) in ZrO2 and its alloys."], "members": [{"member": "n = 0 (Zr32O64)", "r²SCAN+rVV10": 19.8, "r²SCAN": 20.1, "PBEsol": 20.6, "LDA": 19.5, "HSE06": 19.2}, {"member": "n = 1 (Zr31NiO63)", "r²SCAN+rVV10": 19.4, "r²SCAN": 19.8, "PBEsol": 20.3, "LDA": 19.3, "HSE06": 19.0}, {"member": "n = 2 (Zr30Ni2O62)", "note": "Its own record lists a doubt. In LDA the monoclinic phase's gap is under 0.6 eV, where a functional's error in the gap can weigh heavily on the responses.", "r²SCAN+rVV10": 18.8, "r²SCAN": 19.3, "PBEsol": 19.9, "LDA": 18.9, "HSE06": 18.6}, {"member": "n = 3 (Zr29Ni3O61)", "note": "Its own record lists a doubt. In PBEsol the monoclinic phase's gap is under 0.6 eV, where a functional's error in the gap can weigh heavily on the responses.", "r²SCAN+rVV10": 18.5, "r²SCAN": 18.9, "PBEsol": 19.6, "HSE06": 18.3}], "agreement": {"margin": 0.2, "all methods": {"on_each_member's_sign": {"agree": 4, "disagree": 0}, "on_each_pair's_order": {"agree": 5, "disagree": 0, "too_close_to_tell": 1}}, "r²SCAN against r²SCAN+rVV10": {"on_each_member's_sign": {"agree": 4, "disagree": 0}, "on_each_pair's_order": {"agree": 6, "disagree": 0}, "mean_difference": 0.4, "mean_absolute_difference_as_percent_of_the_mean_size": 2.1, "mean_absolute_difference_in_changes_between_members_as_percent_of_their_mean_size": 13.3}, "PBEsol against r²SCAN+rVV10": {"on_each_member's_sign": {"agree": 4, "disagree": 0}, "on_each_pair's_order": {"agree": 6, "disagree": 0}, "mean_difference": 0.975, "mean_absolute_difference_as_percent_of_the_mean_size": 5.1, "mean_absolute_difference_in_changes_between_members_as_percent_of_their_mean_size": 24.4}, "HSE06 against r²SCAN+rVV10": {"on_each_member's_sign": {"agree": 4, "disagree": 0}, "on_each_pair's_order": {"agree": 5, "disagree": 0, "too_close_to_tell": 1}, "mean_difference": -0.35, "mean_absolute_difference_as_percent_of_the_mean_size": 1.8, "mean_absolute_difference_in_changes_between_members_as_percent_of_their_mean_size": 31.1}, "LDA against r²SCAN+rVV10": {"on_each_member's_sign": {"agree": 3, "disagree": 0}, "on_each_pair's_order": {"agree": 2, "disagree": 0, "too_close_to_tell": 1}, "mean_difference": -0.1, "mean_absolute_difference_as_percent_of_the_mean_size": 0.9, "mean_absolute_difference_in_changes_between_members_as_percent_of_their_mean_size": 40.0}}}]}